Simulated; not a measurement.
{"formula": "YZrAs2", "space_group": "R-3m", "property": "relaxed structure and formation energy", "method": {"name": "r²SCAN", "program": "dft", "known_error": "On compounds other than oxides and halides in our tests, it missed measured formation enthalpies by 0.06 eV per atom and volumes by 1.6% on average. Its competing phases and elements may have used any of our builds. Put on one zero, their energies agreed within 0.13 meV per atom in nine of ten, but about one magnetic run in fifty ended in another state."}, "notes": ["A learned potential took the relaxation's first steps, and DFT finished it. No distortion of lower symmetry was looked for, except any that an order of spins or orbitals brings, so the crystal may be unstable against one.", "The hull is built from a list of measured and predicted phases of these elements, in the same method. Most of those were relaxed by a learned potential and then loosely by DFT, which in a few left the potential's cell as it was.", "In our tests the cohesive energies of 22 transition metals missed by 0.4 eV per atom on average, and a compound carries its elements' errors in proportion.", "The states at the Fermi level are averaged over about 0.1 eV.", "The formation energy is relative to hcp Y (ferromagnetic in r²SCAN, unlike the real metal; the moments lower that metal by about 40 meV per Y atom), ω-Zr (lower in r²SCAN than its usual form) and black As (not its usual form).", "Our list of phases has no other structure of this formula, so none was compared."], "values": {"formation_energy_eV_per_atom": -1.548, "energy_above_hull_meV_per_atom": 26, "cohesive_energy_eV_per_atom": 5.44, "band_gap_eV": 0.0, "states_at_fermi_level_per_eV_per_atom": 0.44, "unenhanced_sommerfeld_coefficient_mJ_per_K2_per_mol_of_atoms": 1.03, "density_g_per_cm3": 6.16, "volume_Å3_per_atom": 22.23, "magnetic_order": "none", "dimensions_of_bonding": 3, "is_polar": false, "nearest_neighbours_Å": {"Zr–As": 2.76, "Y–As": 2.87}, "neighbours": {"Y": "6 As at 2.87 Å [YAs₆ octahedron]", "Zr": "6 As at 2.76 Å [ZrAs₆ octahedron]", "As": "3 Zr at 2.76 Å and 3 Y at 2.87 Å"}, "shortest_distances_of_other_pairs_Å": {"Y–Y": 3.96, "Zr–Zr": 3.96, "Y–Zr": 3.99}, "lowest_mixture_of_other_formulas": [{"formula": "YAs", "space_group": "Fm-3m", "share_of_atoms": 0.5, "formation_energy_eV_per_atom": -1.816, "structure_is_from": "the Materials Project"}, {"formula": "ZrAs", "space_group": "P6_3/mmc", "share_of_atoms": 0.5, "formation_energy_eV_per_atom": -1.332, "structure_is_from": "the Materials Project"}], "energy_above_that_mixture_meV_per_atom": 26}, "structure": {"cell": {"a": 3.961, "c": 19.627}, "sites": [["Y", "3a", 0, 0, 0], ["Zr", "3b", 0, 0, 0.5], ["As", "6c", 0, 0, 0.2454]], "relaxed_in": "r²SCAN", "before_relaxation": {"source": "a calculated one from the Alexandria database", "space_group": "R-3m", "cell": {"a": 3.973, "c": 19.687}, "sites": [["Y", "3a", 0, 0, 0], ["Zr", "3b", 0, 0, 0.5], ["As", "6c", 0, 0, 0.2455]]}}, "notes_on_the_results": {"notes": ["Through its 6 As, Y shares edges with 6 Y and 6 Zr, and corners with 6 Zr. Through its 6 As, Zr shares edges with 6 Y and 6 Zr, and corners with 6 Y.", "No lower state came from starting with parallel or opposed spins."]}, "run_times": {"relaxation_and_ground_state": ["The learned potential PET-MAD, first guess at the structure, which DFT may not use (4 atoms): 13 s on 4 vCPUs (AMD EPYC).", "r²SCAN single point, 8 runs: from 5 s (4 atoms, 392 k-points, light settings) to 20 s (8 atoms, 196 k-points, spin-polarised, light settings) on 4 vCPUs (AMD EPYC), summing to 86 s.", "r²SCAN relaxation (4 atoms, 500 k-points, 4 steps): 10 s on 4 vCPUs (AMD EPYC).", "r²SCAN relaxation (4 atoms, 2,704 k-points, 4 steps): 11 s on 16 vCPUs (AMD EPYC).", "r²SCAN single point with band energies (4 atoms, 500 k-points, bands at 266 k-points): 8 s on 4 vCPUs (AMD EPYC).", "Together these used 11 vCPU-minutes."]}}